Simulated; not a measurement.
{"formula": "ThNp2F11", "space_group": "Ibam", "property": "electric field gradients and quadrupole couplings", "method": {"name": "r²SCAN+U (U = 1 eV on Np)", "program": "dft", "known_error": "In our tests on 74 crystals, none a known magnet or with a U, 83 quadrupole couplings lay typically 10% from the measured ones, but small ones can be far off, and in four salts with nearly degenerate d orbitals Fe's Mössbauer splittings were mostly 1.6 to 3 times too large."}, "notes": ["The gradients are for atoms at rest. Vzz is the tensor's principal value of largest size. A coupling is the size of eQVzz/h, for the isotope's tabulated quadrupole moment Q (Stone, IAEA, INDC(NDS)-0833, 2021). A site's number counts its element's sites in the structure's order.", "Spin–orbit coupling is left out, which can move the gradients at and beside Th and Np. In our tests it moved some heavy elements' by next to nothing, and Bi's in Bi₂Se₃ by over half.", "We haven't compared a gradient at Th with measurement, so the known error doesn't cover it.", "The gradients are those of the magnetic state, whose order, uneven filling of the orbitals or slight distortion can give a site a gradient or an asymmetry that the structure's symmetry forbids. Where it makes a site's atoms differ, the largest is given. An NQR line leaves out the hyperfine field of that order, which would split it.", "The remaining notes are on the crystal's structure and ground state.", "The ground state's moments on neptunium are the spins alone, without the orbital moments that spin–orbit coupling brings. The real moments on neptunium, and their order, may be quite different, or they may vanish.", "r²SCAN+U can choose the wrong magnetic order, or give one to a crystal that really has none."], "caution": "The crystal's structure or ground state is in some doubt; see the notes after the results.", "structure": {"cell": {"a": 8.412, "b": 10.736, "c": 11.338}, "sites": [["Th", "4a", 0, 0, 0.25], ["Np", "8j", 0.1411, 0.3197, 0], ["F", "4d", 0.5, 0, 0], ["F", "8j", 0.1309, 0.7162, 0], ["F", "16k", 0.0891, 0.171, 0.1413], ["F", "16k", 0.2163, 0.0681, 0.3631]], "relaxed_in": "r²SCAN+U (U = 1 eV on Np)", "starting_structure": "a calculated one from the Alexandria database"}, "values": {"sites": {"Th": {"Vzz_1e21_V_per_m2": 32.7, "asymmetry": 0.19, "Vzz_axis": "along c", "isotope": "229Th", "quadrupole_coupling_size_MHz": 2457, "highest_NQR_line_MHz": 732}, "Np": {"Vzz_1e21_V_per_m2": null}, "F1": {"Vzz_1e21_V_per_m2": 5.9, "asymmetry": 0.36}, "F2": {"Vzz_1e21_V_per_m2": 5.85, "asymmetry": 0.04}, "F3": {"Vzz_1e21_V_per_m2": 5.57, "asymmetry": 0.47}, "F4": {"Vzz_1e21_V_per_m2": 5.36, "asymmetry": 0.34}}}, "ground_state": {"method": "r²SCAN+U", "program": "dft", "energy_above_hull_meV_per_atom": 64, "magnetic_order": "ferromagnetic", "kind_of_order_is_decided_in_this_method": false}, "notes_on_the_results": {"notes": ["In 10²¹ V/m², Vzz comes out as +37.6 (asymmetry 0.14) at Np. That isn't given as a value, since the f shell may be partly filled, and this calculation can't be relied on for which of its orbitals are filled.", "At F1, F2, F3 and F4, a coarser mesh of k-points may change the gradient by up to a quarter, or by 0.04 × 10²¹ V/m² where it is small.", "The remaining notes are on the crystal's structure and ground state.", "The magnetic order is undecided, since the lowest states are too close to rank with confidence.", "The electrons with a U may settle in several states, and this is the lowest that a search found in this cell.", "The ground state's Fermi level lies about 0.2 eV above a gap of about 1.0 eV, with 2 electrons between them for every 28 atoms, and about 0.1 eV below a gap of about 1.5 eV, with 2 holes between them for every 28 atoms.", "The crystal comes out as a metal with its U, which suits insulators: a U favours moments, and an order of charges or orbitals that would open a gap can be missed."]}, "run_times": {"this_property": ["r²SCAN+U single point with electric field gradients, 2 runs (28 atoms, spin-polarised): 1.9 min (96 k-points) and 2.7 min (6×6×6 k-mesh) on 16 vCPUs (Intel Xeon)."]}}